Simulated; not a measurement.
{"formula": "Sr2Co2P2N", "space_group": "C2/m", "property": "plasma frequency and Fermi velocity", "method": {"name": "r²SCAN", "program": "The DFT code and BoltzTraP2 26.3.1", "known_error": "In our tests on 28 metals, its plasma frequencies missed the measured ones by 13% in the median and were mostly too high, most of all in the magnets Fe and FeSn, at 1.7 and 2.6 times the measured."}, "notes": ["BoltzTraP2 interpolated the bands from 1803 irreducible k-points. The sums over the Fermi surface are at 300 K, without spin–orbit coupling. The plasma frequency is Drude's, unscreened. All electrons are taken to have one mean free path λ, which isn't calculated. Correlations that make electrons heavier are left out.", "These are the figures of the magnetic order that is given, and can change much with that order.", "The remaining notes are on the crystal's structure and ground state.", "r²SCAN can give a metal moments that are too large, or that the real one lacks, and can choose the wrong order.", "r²SCAN puts the magnetic metals Cr, Fe and Co too low in energy beside many of their compounds, so this crystal's energy above the hull may be too high."], "caution": "The crystal's structure or ground state is in some doubt; see the notes after the results.", "values": {"plasma_frequency_eV": 1.91, "rms_fermi_velocity_1e5_m_per_s": 3.36, "resistivity_times_mean_free_path_1e-16_ohm_m2": 47.0, "lowest_plasma_frequency_eV": 0.89, "highest_plasma_frequency_eV": 2.77, "resistivity_times_mean_free_path_along_best_axis_1e-16_ohm_m2": 22.1, "resistivity_times_mean_free_path_along_worst_axis_1e-16_ohm_m2": 224}, "structure": {"cell": {"a": 10.977, "b": 3.802, "c": 6.958, "beta": 122.97}, "sites": [["Sr", "4i", 0.4439, 0, 0.6923], ["Co", "4i", 0.1816, 0, 0.0618], ["P", "4i", 0.1949, 0, 0.7535], ["N", "2a", 0, 0, 0]], "relaxed_in": "r²SCAN", "starting_structure": "a calculated one from the Alexandria database"}, "ground_state": {"method": "r²SCAN", "program": "dft", "energy_above_hull_meV_per_atom": 98, "magnetic_order": "antiferromagnetic"}, "notes_on_the_results": {"notes": ["The plasma frequency is 2.77 eV along b, 1.58 at 7° from the normal to the bc plane and 0.89 at 7° from c, with a root mean square of 1.91. On their own k-mesh, these sums have 0.22 states per eV and atom at the Fermi level.", "The resistivity times λ is 22.1 × 10⁻¹⁶ Ω m² along b, 70.7 at 6° from the normal to the bc plane and 224 at 6° from c, with a harmonic mean of 47.0.", "The remaining notes are on the crystal's structure and ground state.", "Against the structure on which the magnetic orders were first compared, the lowest one's relaxation strains the crystal by up to 1.4%."]}, "run_times": {"this_property": ["r²SCAN single point with band energies, 10 runs (14 atoms, 576 k-points, spin-polarised): from 38 s (bands at 111 k-points) to 73 s (bands at 320 k-points) on 16 vCPUs (AMD EPYC), summing to 9.3 min.", "BoltzTraP2, band interpolation and Boltzmann transport, 4 runs (14 atoms, 14 bands): from 4 s (111 irreducible k-points) to 19 s (1,803 irreducible k-points) on 4 vCPUs (AMD EPYC), summing to 34 s.", "Together these used 2.5 vCPU-hours."]}}